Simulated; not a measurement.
{"formula": "CuHgTeCl", "space_group": "Pbam", "property": "relaxed structure and formation energy", "method": {"name": "r²SCAN+rVV10", "program": "dft"}, "notes": ["A learned potential took the relaxation's first steps, and DFT finished it. No distortion of lower symmetry was looked for, except any that an order of spins or orbitals brings, so the crystal may be unstable against one.", "The values with spin–orbit coupling rest on a further run, with no atom moved. All the others leave it out.", "The hull is built from a list of measured and predicted phases of these elements, in the same method. Most of those were relaxed by a learned potential and then loosely by DFT, which in a few left the potential's cell as it was.", "In our tests the cohesive energies of 22 transition metals missed by 0.4 eV per atom on average, and a compound carries its elements' errors in proportion.", "Our list of phases has no other structure of this formula, so none was compared.", "r²SCAN binds monovalent Cu in halides too weakly against divalent Cu and the metal, by 0.3 to 0.5 eV for each Cu atom in our tests against measurement. So it makes the real CuCl, CuBr and CuI unstable, and halides with less Cu too stable.", "r²SCAN+rVV10 puts Cu's and Ag's filled d levels too high, so such a compound's gap is typically 0.6 to 1.1 eV too narrow, and can close."], "caution": "Some of these results are doubtful; see the notes after them.", "values": {"formation_energy_eV_per_atom": -0.41, "energy_above_hull_meV_per_atom": 33, "cohesive_energy_eV_per_atom": 2.58, "band_gap_eV": 0.34, "gap_is_direct": true, "least_direct_gap_eV": 0.34, "density_g_per_cm3": 6.72, "volume_Å3_per_atom": 26.41, "magnetic_order": "none", "formation_energy_with_spin_orbit_eV_per_atom": -0.405, "band_gap_with_spin_orbit_eV": 0.37, "least_direct_gap_with_spin_orbit_eV": 0.37, "dimensions_of_bonding": 3, "is_polar": false, "nearest_neighbours_Å": {"Cu–Cl": 2.22, "Cu–Te": 2.5, "Hg–Te": 2.69}, "neighbours": {"Cu": "1 Cl at 2.22 Å, 2 Te at 2.50 Å and 1 Cu at 2.83 Å [CuClTe₂, with angles of 116 and 125°]", "Hg": "2 Te at 2.69 Å (177° apart) and 4 Cl (2 at 3.15 and 2 at 3.20 Å)", "Te": "2 Cu at 2.50 Å and 2 Hg at 2.69 Å", "Cl": "1 Cu at 2.22 Å and 4 Hg (2 at 3.15 and 2 at 3.20 Å)"}, "shortest_distances_of_other_pairs_Å": {"Hg–Hg": 3.61}, "lowest_mixture_of_other_formulas": [{"formula": "Hg3Te2Cl2", "space_group": "I2_13", "share_of_atoms": 0.583, "formation_energy_eV_per_atom": -0.55, "structure_is_from": "the Materials Project"}, {"formula": "Cu7Te4", "space_group": "P-3m1", "share_of_atoms": 0.229, "formation_energy_eV_per_atom": -0.071, "structure_is_from": "OQMD"}, {"formula": "Cu3Cl4", "space_group": "I-42m", "share_of_atoms": 0.146, "formation_energy_eV_per_atom": -0.725, "structure_is_from": "OQMD"}, {"formula": "Cu", "share_of_atoms": 0.042}], "energy_above_that_mixture_meV_per_atom": 33}, "structure": {"cell": {"a": 7.226, "b": 13.183, "c": 4.436}, "sites": [["Cu", "4g", 0.195, 0.011, 0], ["Hg", "4h", 0.056, 0.7467, 0.5], ["Te", "4h", 0.187, 0.0987, 0.5], ["Cl", "4g", 0.1918, 0.3545, 0]], "relaxed_in": "r²SCAN+rVV10", "before_relaxation": {"source": "a calculated one, made by putting other elements into a structure from the Materials Project or the Crystallography Open Database and relaxing it with the learned potential PET-OMat", "space_group": "Pbam", "cell": {"a": 7.527, "b": 13.624, "c": 4.459}, "sites": [["Cu", "4g", 0.1886, 0.0151, 0], ["Hg", "4h", 0.0878, 0.7561, 0.5], ["Te", "4h", 0.1735, 0.1047, 0.5], ["Cl", "4g", 0.1973, 0.3644, 0]]}}, "notes_on_the_results": {"notes": ["With a gap as narrow as this crystal's, r²SCAN+rVV10 can put the wrong valley lowest, as it does in Ge.", "Through its 2 Te and 1 Cl, Cu shares corners with 2 Cu (Cu–Te–Cu 125°) and 8 Hg. Through its 2 Te and 4 Cl, Hg shares faces with 2 Hg, edges with 2 Hg, and corners with 8 Cu and 4 Hg (Hg–Cl–Hg 129°).", "The formation energy is relative to fcc Cu, solid Hg, trigonal Te and Cl₂ molecules.", "No moments survive from a start with parallel spins.", "The band gap is direct, at Γ.", "Spin–orbit coupling changes the gap by at most a third, and on average narrows the direct gaps by under a third of the least one, so the bands are taken not to be inverted by it."], "on_the_method": {"known_error": "On compounds with a large volume per atom in our tests, it missed measured formation enthalpies by 0.06 eV per atom and volumes by 1.7% on average. Its competing phases and elements may have used any of our builds. Put on one zero, their energies agreed within 0.13 meV per atom in nine of ten, but about one magnetic run in fifty ended in another state."}}, "run_times": {"relaxation_and_ground_state": ["The learned potential PET-MAD, first guess at the structure, which DFT may not use (16 atoms): 14 s on 4 vCPUs (Intel Xeon).", "r²SCAN+rVV10 single point, 4 runs (16 atoms): from 19 s (30 k-points, light settings) to 42 s (24 k-points, spin-polarised) on 4 vCPUs (Intel Xeon), summing to 2.1 min.", "r²SCAN+rVV10 single point, 2 runs (16 atoms): 10 s (96 k-points) and 16 s (135 k-points) on 16 vCPUs (Intel Xeon).", "r²SCAN+rVV10 relaxation (16 atoms, 48 k-points, 7 steps): 21 s on 16 vCPUs (Intel Xeon).", "r²SCAN+rVV10 single point with band energies (16 atoms, 60 k-points, bands at 90 k-points): 29 s on 16 vCPUs (Intel Xeon).", "r²SCAN+rVV10 single point with band energies (16 atoms, 60 k-points, bands at 4 k-points): 45 s on 4 vCPUs (Intel Xeon).", "r²SCAN+rVV10+SOC single point with band energies, 2 runs (16 atoms, 30 k-points): 34 s (with a search for the band edges over many further k-points) and 49 s (bands at 14 k-points) on 16 vCPUs (Intel Xeon).", "Together these used 55 vCPU-minutes."]}}